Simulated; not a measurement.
{"formula": "Ba2Pt2Sb", "space_group": "C2/c", "property": "Bader charges", "method": {"name": "r²SCAN+rVV10, with Bader's analysis of the density", "program": "our DFT code", "known_error": "In our tests on over 100 crystals, our DFT code's and VASP's mean charges of an element differed by 0.01 e in the median, and by about 0.3 e at most, in perchlorates, where our DFT code's match a calculation with all the electrons."}, "notes": ["A Bader charge is not an oxidation state: in a salt it's usually smaller, and in an alloy it also counts how the atoms share the space.", "Our own script averages the atoms' charges, and gives any maximum of the density on a bond between two like atoms of a non-metal or metalloid to those atoms.", "Electrons between the atoms, as in an electride, count as an atom's unless the density has a maximum there.", "The values leave out spin–orbit coupling."], "values": {"mean_charges_e": {"Ba": 1.23, "Pt": -1.03, "Sb": -0.39}, "mean_basin_volumes_Å3": {"Ba": 25.4, "Pt": 26.7, "Sb": 29.9}}, "structure": {"cell": {"a": 10.392, "b": 6.147, "c": 8.653, "beta": 103.8}, "sites": [["Ba", "8f", 0.1465, 0.1399, 0.1486], ["Pt", "8f", 0.1376, 0.3712, 0.4895], ["Sb", "4e", 0, 0.6375, 0.25]], "relaxed_in": "r²SCAN+rVV10", "starting_structure": "a calculated one from the Alexandria database"}, "ground_state": {"method": "r²SCAN+rVV10", "program": "our DFT code", "energy_above_hull_meV_per_atom": 87, "magnetic_order": "none"}, "run_times": {"this_property": ["Our DFT code, r²SCAN+rVV10 single point with Bader charges (10 atoms, 320 k-points): 16 s on 16 vCPUs (AMD EPYC)."]}}